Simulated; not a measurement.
{"formula": "GdNi5Si3", "space_group": "Pnma", "property": "altermagnetism and spin splitting", "method": {"name": "r²SCAN", "program": "dft", "known_error": "Its classing of a given order agreed with a second analysis for all 137 antiferromagnets in our tests, so it is as sure as the calculated order and structure."}, "notes": ["These values belong to the calculated collinear order, which may well not be the real one, and another order would have others.", "The remaining notes are on the crystal's structure and ground state.", "r²SCAN can choose the wrong magnetic order in a metal."], "caution": "Some of these results are doubtful; see the notes after them.", "structure": {"cell": {"a": 18.652, "b": 3.78, "c": 6.581}, "sites": [["Gd", "4c", 0.1436, 0.25, 0.1233], ["Ni", "4c", 0.0157, 0.25, 0.3872], ["Ni", "4c", 0.1152, 0.25, 0.6448], ["Ni", "4c", 0.293, 0.25, 0.9306], ["Ni", "4c", 0.3009, 0.25, 0.3132], ["Ni", "4c", 0.4946, 0.25, 0.6359], ["Si", "4c", 0.2368, 0.25, 0.6211], ["Si", "4c", 0.4138, 0.25, 0.9236], ["Si", "4c", 0.427, 0.25, 0.3423]], "relaxed_in": "r²SCAN", "starting_structure": "a calculated one from the Open Quantum Materials Database"}, "values": {"is_altermagnet": false, "largest_spin_moment_within_a_sphere_μB": 7.05, "best_other_order_less_best_altermagnet_meV_per_magnetic_atom": -0.6}, "ground_state": {"method": "r²SCAN", "program": "dft", "energy_above_hull_meV_per_atom": 0, "magnetic_order": "antiferromagnetic", "kind_of_order_is_decided_in_this_method": false}, "notes_on_the_results": {"notes": ["In the calculated order, spins are parallel out to 3.78 Å, and opposed in all of the Gd–Gd pairs at 5.49 Å and in all at 5.91 Å. The real crystal's pattern can be another.", "It isn't an altermagnet, since an inversion takes one spin's atoms to the other's, which makes the two spins' bands the same at every k-point. Of the orders that were searched, the best altermagnet lies within 4 meV per Gd of it, which is too close to rank. That compares the best order of each sort on the structure and k-points of the search's rougher runs, and so leaves out what each gains by relaxing.", "The remaining notes are on the crystal's structure and ground state.", "The magnetic order is undecided, since the lowest states are too close to rank with confidence."]}}